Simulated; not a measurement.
{"formula": "K2BaCaSb2", "space_group": "Pmc2_1", "property": "relaxed structure and formation energy", "method": {"name": "r²SCAN+rVV10", "program": "dft"}, "notes": ["A learned potential took the relaxation's first steps, and DFT finished it. No distortion of lower symmetry was looked for, except any that an order of spins or orbitals brings, so the crystal may be unstable against one.", "The values with spin–orbit coupling rest on a further run, with no atom moved. All the others leave it out.", "The hull is built from a list of measured and predicted phases of these elements, in the same method. Most of those were relaxed by a learned potential and then loosely by DFT, which in a few left the potential's cell as it was.", "A label such as K1 counts that element's sites, in the structure's order.", "The formation energy is relative to bcc K, bcc Ba, fcc Ca and rhombohedral Sb.", "Our list of phases has no other structure of this formula, so none was compared.", "The gap in r²SCAN+rVV10 is typically 20 to 30% too narrow, by our tests.", "With spin–orbit coupling a gap in r²SCAN+rVV10 is usually too narrow, so it needn't be nearer the real one than the gap without."], "values": {"formation_energy_eV_per_atom": -1.011, "energy_above_hull_meV_per_atom": 0, "cohesive_energy_eV_per_atom": 2.99, "band_gap_eV": 1.6, "gap_is_direct": false, "least_direct_gap_eV": 1.61, "density_g_per_cm3": 3.59, "volume_Å3_per_atom": 38.44, "magnetic_order": "none", "formation_energy_with_spin_orbit_eV_per_atom": -1.012, "band_gap_with_spin_orbit_eV": 1.46, "least_direct_gap_with_spin_orbit_eV": 1.48, "dimensions_of_bonding": 3, "is_polar": true, "nearest_neighbours_Å": {"Ca–Sb": 3.11, "Ba–Sb": 3.47, "K–Sb": 3.47}, "neighbours": {"K1": "4 Sb (1 at 3.47, 1 at 3.49 and 2 at 3.54 Å), 4 K (2 at 3.87 and 2 at 3.93 Å), 2 Ca at 4.08 Å and 2 Ba at 4.12 and 4.23 Å", "K2": "5 Sb (2 at 3.73, 1 at 3.80 and 2 at 4.14 Å), 6 K (2 at 3.87, 2 at 3.93 and 2 at 4.61 Å), 2 Ca at 4.04 and 4.12 Å and 2 Ba at 4.53 Å", "Ba": "5 Sb (1 at 3.47, 2 at 3.65 and 2 at 3.67 Å), 4 Ca (2 at 3.83 and 2 at 4.21 Å), 4 K (1 at 4.12, 1 at 4.23 and 2 at 4.53 Å) and 2 Ba at 4.47 Å [1 more Sb at 4.39 Å]", "Ca": "4 Sb (2 at 3.11, 1 at 3.22 and 1 at 3.24 Å), 4 Ba (2 at 3.83 and 2 at 4.21 Å) and 4 K (1 at 4.04, 2 at 4.08 and 1 at 4.12 Å)", "Sb1": "2 Ca at 3.11 Å (117° apart), 6 K at 3.47 to 4.14 Å and 1 Ba at 3.47 Å", "Sb2": "2 Ca at 3.22 and 3.24 Å, 3 K (2 at 3.54 and 1 at 3.80 Å) and 4 Ba (2 at 3.65 and 2 at 3.67 Å)"}, "lowest_mixture_of_other_formulas": [{"formula": "KBaSb", "space_group": "P6_3/mmc", "share_of_atoms": 0.5, "formation_energy_eV_per_atom": -1.029, "structure_is_from": "OQMD"}, {"formula": "KCaSb", "space_group": "Pnma", "share_of_atoms": 0.5, "formation_energy_eV_per_atom": -0.986, "structure_is_from": "our own calculations"}], "energy_above_that_mixture_meV_per_atom": -4}, "structure": {"cell": {"a": 5.302, "b": 10.069, "c": 8.64}, "sites": [["K", "2a", 0, 0.1587, 0], ["K", "2b", 0.5, 0.0799, 0.3129], ["Ba", "2a", 0, 0.4434, 0.343], ["Ca", "2b", 0.5, 0.3155, 0.6909], ["Sb", "2a", 0, 0.1758, 0.5961], ["Sb", "2b", 0.5, 0.3864, 0.0562]], "relaxed_in": "r²SCAN+rVV10", "before_relaxation": {"source": "a guess, made by putting other elements into another crystal's structure, and relaxing or resizing it with learned potentials", "space_group": "Pmc2_1", "cell": {"a": 5.3, "b": 10.155, "c": 8.701}, "sites": [["K", "2a", 0, 0.1602, 0], ["K", "2b", 0.5, 0.0818, 0.3143], ["Ba", "2a", 0, 0.4406, 0.3497], ["Ca", "2b", 0.5, 0.3155, 0.6964], ["Sb", "2a", 0, 0.1724, 0.5992], ["Sb", "2b", 0.5, 0.388, 0.0608]]}}, "notes_on_the_results": {"notes": ["The relaxed crystal is itself among the listed phases, one built by analogy with a form of K₂BaCdSb₂.", "No moments survive from a start with parallel spins.", "The band gap is indirect, from a point near k = (0.07, 0, 0) to Γ. At their nearest, the two edges' k-points lie 0.08 Å⁻¹ apart. The least direct gap lies at Γ. Here k is in the reciprocal axes of the conventional cell."], "on_the_method": {"known_error": "On compounds with a large volume per atom in our tests, it missed measured formation enthalpies by 0.06 eV per atom and volumes by 1.7% on average. Its competing phases and elements may have used any of our builds. Put on one zero, their energies agreed within 0.13 meV per atom in nine of ten, but about one magnetic run in fifty ended in another state."}}, "run_times": {"relaxation_and_ground_state": ["The learned potential PET-MAD, first guess at the structure, which DFT may not use (12 atoms): 12 s on 4 vCPUs (AMD EPYC).", "r²SCAN+rVV10 single point, 2 runs (12 atoms): 22 s (16 k-points) and 67 s (24 k-points, spin-polarised) on 4 vCPUs (Intel Xeon).", "r²SCAN+rVV10 relaxation, 2 runs (12 atoms): 9 s (24 k-points, 6 steps) and 11 s (90 k-points, 2 steps) on 16 vCPUs (AMD EPYC).", "r²SCAN+rVV10 single point with band energies (12 atoms, 24 k-points, bands at 57 k-points): 14 s on 16 vCPUs (AMD EPYC).", "r²SCAN+rVV10 single point with band energies, 2 runs (12 atoms, 24 k-points): 30 s (bands at 4 k-points) and 38 s (bands at 7 k-points) on 4 vCPUs (Intel Xeon).", "r²SCAN+rVV10+SOC single point with band energies, 2 runs (12 atoms, 16 k-points): 16 s (bands at 13 k-points) and 23 s (with a search for the band edges over many further k-points) on 16 vCPUs (AMD EPYC).", "Together these used 31 vCPU-minutes."]}}